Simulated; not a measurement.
{"material": "amorphous Ca₀.₉Si₀.₁O₁.₁ on GaN", "family": "amorphous insulators on GaN and silicon carbide", "design": {"channel": "GaN", "host": "Ca", "guest": "Si", "share": 0.1, "nitrogen": 0}, "what": "one cell of amorphous Ca₀.₉Si₀.₁O₁.₁", "formula": "Ca48O58Si5", "method": "Quenched from the melt with the learned potential PET-MAD, which also gave the vibrations, and relaxed with its cell in r²SCAN (our DFT code). The gap with vibrations is from one snapshot, so its difference from the gap at rest is noisy. A gap is at Γ. It passes over one filled level for every 20 anions, and up to as many empty ones that are spread over fewer than ten atoms. Our DFT code is version 0.2.0, and VASP is version 6.6.1, in our patched build r10. PET-MAD gives forces in two ways, as the gradient of its energy and by a quicker direct prediction, which needn't agree with it. This cell was quenched with the gradient, and the glasses in the method's own check against measurements with the direct forces. The optical permittivity is from r²SCAN in VASP.", "check_against_measurements": {"summary": "Barriers for holes were compared with 18 photoemission values from three groups, mostly of simple oxides on GaN. A change of insulator within one group's values was 0.63 eV off, against 1.03 eV for predicting no change, but among the metal oxides alone it was hardly better than predicting no change. Barriers for electrons failed the same check (1.6 eV off, no better than no change), and oxynitrides, the interface's own dipole and the other properties are unchecked.", "properties": {"barrier for holes": {"bar": "missed, with an error in a change of 0.63 eV, where 0.5 was allowed and predicting no change gives 1.03", "least_change_taken_as_resolved": "0.65 eV"}}, "failed": {"barrier for electrons": "an error in a change of 1.63 eV, against a bar of 0.50 and 1.60 for predicting no change"}}, "known_limit": "Against 12 measured cases on GaN and SiC, ten of this method's conduction edges were within about 0.8 eV, as often high as low. MgO's was about 3 eV too low, and that of an oxide of Al and Ti 1.5 eV too high. So a change in the barrier for electrons between insulators was no better than predicting none.", "caveats": ["By our own rule, a cell is partly crystallised if its cations' strongest Bragg peak is over half a perfect crystal's. Glassy ones have 0.15 to 0.4 of it, and some lie between.", "The hybrid's gaps of these glasses can miss those of real films by about 2 eV either way. Silica's is 9.9 eV against a measured 8.9 (Afanas'ev and Stesmans, 2000), and MgO's barriers on GaN are 2.3 eV for holes and 0.1 for electrons, against a measured 1.2 and 2.8 (Supardan and colleagues, 2019)."], "quench_ps": 13.8, "partly_crystallised": false, "density_g_cm3": 2.834, "optical_permittivity_zz": 3.105, "gap_ev": {"r2scan": 3.421, "hse06": 4.384, "dielectric_dependent_pbe0": 5.736, "dielectric_dependent_pbe0_with_vibrations": 5.612}, "cations": {"Ca": {"anions_around": 5.062, "median_bond_angstrom": 2.329}, "Si": {"anions_around": 4.0, "median_bond_angstrom": 1.639}}, "largest_force_left_ev_angstrom": 0.015, "structure_from_learned_potential": {"lattice_angstrom": [[12.074, 0.0, 0.0], [0.0, 12.074, 0.0], [0.0, 0.0, 12.074]], "sites_fractional": [["Ca", 0.4675, 0.1667, 0.3284], ["O", 0.9078, 0.2459, 0.2362], ["O", 0.585, 0.7776, 0.6787], ["Ca", 0.4204, 0.406, 0.6552], ["Ca", 0.9966, 0.9079, 0.428], ["Ca", 0.2155, 0.0659, 0.4582], ["Ca", 0.2748, 0.85, 0.8574], ["O", 0.4866, 0.8279, 0.1546], ["O", 0.2075, 0.5525, 0.892], ["O", 0.0896, 0.9483, 0.8287], ["Ca", 0.5232, 0.0145, 0.0879], ["O", 0.6859, 0.0457, 0.2054], ["Ca", 0.233, 0.8049, 0.5189], ["O", 0.406, 0.3146, 0.4266], ["Ca", 0.3738, 0.6662, 0.1433], ["O", 0.4096, 0.5375, 0.8014], ["O", 0.9497, 0.0213, 0.9853], ["O", 0.2636, 0.7557, 0.6998], ["Si", 0.4329, 0.0509, 0.8451], ["Ca", 0.5426, 0.1415, 0.5689], ["Ca", 0.7703, 0.6495, 0.056], ["O", 0.8914, 0.0554, 0.452], ["O", 0.8009, 0.1799, 0.7395], ["Si", 0.339, 0.567, 0.9179], ["O", 0.1661, 0.0349, 0.0277], ["O", 0.6211, 0.3516, 0.9281], ["Ca", 0.6497, 0.923, 0.7603], ["Si", 0.0719, 0.9649, 0.9621], ["Ca", 0.856, 0.0861, 0.1392], ["O", 0.5329, 0.3162, 0.1909], ["Ca", 0.9049, 0.5316, 0.836], ["O", 0.4069, 0.7547, 0.4622], ["Si", 0.7481, 0.3436, 0.9797], ["Ca", 0.873, 0.8454, 0.9286], ["Ca", 0.9164, 0.1885, 0.8818], ["Ca", 0.2251, 0.3205, 0.4602], ["Ca", 0.1014, 0.8473, 0.1923], ["Ca", 0.7542, 0.7019, 0.6375], ["Ca", 0.6001, 0.5221, 0.8474], ["O", 0.8368, 0.3638, 0.8795], ["O", 0.7264, 0.4212, 0.3302], ["O", 0.914, 0.5405, 0.3607], ["O", 0.6302, 0.1958, 0.4095], ["Ca", 0.4547, 0.314, 0.0268], ["O", 0.0413, 0.492, 0.1408], ["Ca", 0.6039, 0.5074, 0.1687], ["Ca", 0.1208, 0.3316, 0.1943], ["Ca", 0.3683, 0.3947, 0.2406], ["O", 0.1933, 0.9301, 0.3337], ["O", 0.1141, 0.2042, 0.5656], ["O", 0.7054, 0.6571, 0.2312], ["Ca", 0.8229, 0.7236, 0.363], ["Ca", 0.2355, 0.185, 0.939], ["O", 0.7102, 0.8376, 0.0105], ["Ca", 0.4378, 0.6786, 0.6559], ["O", 0.4139, 0.0292, 0.4615], ["O", 0.2446, 0.4232, 0.6177], ["Ca", 0.7714, 0.3683, 0.675], ["O", 0.4536, 0.557, 0.2796], ["O", 0.3996, 0.0505, 0.2074], ["O", 0.7485, 0.5477, 0.7409], ["O", 0.3053, 0.0514, 0.8053], ["Ca", 0.0927, 0.6315, 0.0246], ["Ca", 0.8859, 0.4301, 0.2027], ["O", 0.1964, 0.6937, 0.1788], ["Ca", 0.7175, 0.0232, 0.3968], ["O", 0.4631, 0.9323, 0.9023], ["Ca", 0.3848, 0.8966, 0.308], ["O", 0.5865, 0.3122, 0.6553], ["Ca", 0.8386, 0.0382, 0.6306], ["Ca", 0.1027, 0.5853, 0.2934], ["O", 0.8596, 0.3912, 0.5092], ["Ca", 0.1964, 0.5791, 0.7057], ["Ca", 0.3292, 0.5639, 0.4331], ["O", 0.6562, 0.834, 0.3927], ["O", 0.2728, 0.2673, 0.1042], ["Ca", 0.571, 0.6572, 0.3924], ["O", 0.6019, 0.6068, 0.0024], ["Ca", 0.973, 0.2137, 0.4155], ["Ca", 0.6705, 0.8434, 0.2012], ["O", 0.8369, 0.8784, 0.7464], ["Ca", 0.6998, 0.248, 0.2412], ["O", 0.112, 0.9437, 0.5773], ["Ca", 0.9934, 0.5855, 0.5336], ["O", 0.9204, 0.6676, 0.9496], ["O", 0.7696, 0.217, 0.0227], ["O", 0.0229, 0.5187, 0.6995], ["O", 0.5216, 0.0705, 0.7467], ["Ca", 0.2302, 0.0984, 0.1921], ["O", 0.3591, 0.6991, 0.9482], ["O", 0.3807, 0.4932, 0.0239], ["Ca", 0.1458, 0.0799, 0.7061], ["O", 0.0933, 0.2176, 0.8278], ["O", 0.4815, 0.5353, 0.5423], ["O", 0.4526, 0.1496, 0.9369], ["O", 0.7594, 0.4383, 0.0738], ["Ca", 0.5368, 0.7734, 0.9779], ["O", 0.6665, 0.0041, 0.5844], ["O", 0.9317, 0.841, 0.267], ["Ca", 0.6305, 0.2081, 0.8088], ["O", 0.9212, 0.7577, 0.5391], ["O", 0.1522, 0.1941, 0.3308], ["Ca", 0.0933, 0.342, 0.6905], ["O", 0.1595, 0.6415, 0.4801], ["Si", 0.8063, 0.4803, 0.4223], ["O", 0.7368, 0.5797, 0.4817], ["Ca", 0.5757, 0.3817, 0.4555], ["O", 0.0757, 0.838, 0.0066], ["Ca", 0.5339, 0.8853, 0.5249], ["Ca", 0.0141, 0.8309, 0.6903], ["O", 0.211, 0.4427, 0.3223]]}, "structure_after_r2scan": {"lattice_angstrom": [[11.797, 0.207, -0.057], [0.207, 12.039, 0.171], [-0.057, 0.171, 12.351]], "sites_fractional": [["Ca", 0.4388, 0.1842, 0.3343], ["O", 0.9226, 0.2474, 0.2219], ["O", 0.5866, 0.7707, 0.6728], ["Ca", 0.4058, 0.3961, 0.6367], ["Ca", 0.9935, 0.8837, 0.4371], ["Ca", 0.2114, 0.0662, 0.4556], ["Ca", 0.292, 0.8496, 0.8381], ["O", 0.4977, 0.8372, 0.1519], ["O", 0.2165, 0.5637, 0.9147], ["O", 0.1024, 0.9351, 0.838], ["Ca", 0.5319, 0.0194, 0.0903], ["O", 0.6938, 0.0444, 0.209], ["Ca", 0.2396, 0.8112, 0.5213], ["O", 0.3993, 0.2861, 0.4867], ["Ca", 0.3759, 0.6956, 0.1355], ["O", 0.4058, 0.5335, 0.8029], ["O", 0.9597, 0.0382, 0.9776], ["O", 0.2642, 0.7414, 0.6949], ["Si", 0.4385, 0.054, 0.8445], ["Ca", 0.5222, 0.1427, 0.5671], ["Ca", 0.8044, 0.6626, 0.0694], ["O", 0.892, 0.0475, 0.4444], ["O", 0.8148, 0.2074, 0.7293], ["Si", 0.3527, 0.5729, 0.9219], ["O", 0.1811, 0.0288, 0.0241], ["O", 0.6111, 0.3492, 0.9287], ["Ca", 0.6482, 0.9243, 0.7446], ["Si", 0.0794, 0.9651, 0.9657], ["Ca", 0.8542, 0.0951, 0.1265], ["O", 0.5011, 0.325, 0.2116], ["Ca", 0.9017, 0.5276, 0.8474], ["O", 0.4123, 0.754, 0.4597], ["Si", 0.7327, 0.3243, 0.9938], ["Ca", 0.8765, 0.8637, 0.9245], ["Ca", 0.9197, 0.2012, 0.8781], ["Ca", 0.2175, 0.3275, 0.4554], ["Ca", 0.1051, 0.8471, 0.201], ["Ca", 0.7576, 0.6835, 0.6391], ["Ca", 0.6005, 0.5226, 0.8581], ["O", 0.8402, 0.3711, 0.9286], ["O", 0.7472, 0.3891, 0.359], ["O", 0.9236, 0.5255, 0.3732], ["O", 0.6127, 0.1888, 0.4067], ["Ca", 0.4516, 0.3027, 0.0371], ["O", 0.0053, 0.5166, 0.1348], ["Ca", 0.591, 0.5168, 0.1529], ["Ca", 0.1027, 0.3385, 0.1917], ["Ca", 0.3399, 0.4368, 0.1972], ["O", 0.1988, 0.9407, 0.3247], ["O", 0.1123, 0.1984, 0.5559], ["O", 0.7146, 0.6357, 0.2358], ["Ca", 0.8224, 0.7, 0.3763], ["Ca", 0.232, 0.1853, 0.9317], ["O", 0.7303, 0.8419, 0.0319], ["Ca", 0.4413, 0.665, 0.6456], ["O", 0.4077, 0.0194, 0.4614], ["O", 0.218, 0.4421, 0.6011], ["Ca", 0.7627, 0.3832, 0.6584], ["O", 0.4438, 0.5759, 0.2667], ["O", 0.4066, 0.0633, 0.2077], ["O", 0.7432, 0.5388, 0.7493], ["O", 0.3101, 0.0493, 0.7978], ["Ca", 0.0874, 0.6466, 0.0232], ["Ca", 0.8624, 0.4346, 0.2099], ["O", 0.1984, 0.6912, 0.1704], ["Ca", 0.7118, 0.0222, 0.3977], ["O", 0.4801, 0.932, 0.894], ["Ca", 0.3919, 0.9078, 0.3107], ["O", 0.5866, 0.3154, 0.6474], ["Ca", 0.8385, 0.0568, 0.6235], ["Ca", 0.0798, 0.6033, 0.2838], ["O", 0.9006, 0.3725, 0.5238], ["Ca", 0.197, 0.5671, 0.7339], ["Ca", 0.3161, 0.579, 0.4161], ["O", 0.6611, 0.8228, 0.3926], ["O", 0.2561, 0.2797, 0.0901], ["Ca", 0.5646, 0.6489, 0.388], ["O", 0.6408, 0.6112, 0.0017], ["Ca", 0.9745, 0.2062, 0.4054], ["Ca", 0.6823, 0.8413, 0.2094], ["O", 0.8408, 0.9048, 0.7463], ["Ca", 0.6821, 0.246, 0.2495], ["O", 0.1069, 0.939, 0.5801], ["Ca", 0.0236, 0.5809, 0.5363], ["O", 0.9231, 0.6831, 0.9274], ["O", 0.7493, 0.1886, 0.9965], ["O", 0.0174, 0.524, 0.7101], ["O", 0.5279, 0.0838, 0.7505], ["Ca", 0.2285, 0.1032, 0.1863], ["O", 0.3827, 0.7036, 0.9421], ["O", 0.4086, 0.5001, 0.0256], ["Ca", 0.1426, 0.0767, 0.7039], ["O", 0.094, 0.2227, 0.8109], ["O", 0.4726, 0.5279, 0.525], ["O", 0.4425, 0.1462, 0.9397], ["O", 0.7189, 0.3767, 0.1122], ["Ca", 0.5618, 0.7795, 0.981], ["O", 0.6637, 0.0056, 0.5799], ["O", 0.9503, 0.7903, 0.2831], ["Ca", 0.6389, 0.2172, 0.8016], ["O", 0.9189, 0.7435, 0.5507], ["O", 0.1643, 0.2027, 0.3257], ["Ca", 0.0621, 0.3392, 0.6647], ["O", 0.152, 0.6747, 0.4474], ["Si", 0.8281, 0.4561, 0.4398], ["O", 0.7464, 0.5459, 0.5025], ["Ca", 0.5706, 0.3726, 0.4571], ["O", 0.0576, 0.8463, 0.0255], ["Ca", 0.5389, 0.8788, 0.5209], ["Ca", 0.0102, 0.8257, 0.6973], ["O", 0.2026, 0.4529, 0.3148]]}, "run_times": ["r²SCAN and HSE06 on the channel's crystal in our DFT code (4 atoms): 11 s on 16 vCPUs (Intel Xeon).", "melt and quench of the insulator on the channel with PET-MAD, 10 runs (295 atoms): 713 to 2,824 s each on 16 vCPUs (AMD EPYC, Intel Xeon).", "r²SCAN relaxation of the stack in our DFT code, 10 runs (385 atoms): 631 to 1,367 s each on 16 vCPUs (AMD EPYC, Intel Xeon).", "melt, quench and vibrations of the glass with PET-MAD, on its energy's gradient, 6 runs (111 atoms): 3,617 to 3,742 s each on 4 vCPUs (AMD EPYC).", "r²SCAN relaxation of the glass in our DFT code, 6 runs (111 atoms): 150 to 473 s each on 16 vCPUs (AMD EPYC).", "levels of the glass in our DFT code, once with HSE06 and twice with dielectric-dependent PBE0, 6 runs (111 atoms): 240 to 709 s each on 16 vCPUs (AMD EPYC, Intel Xeon)."]}